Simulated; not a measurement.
{"formula": "Mo2C", "space_group": "P-31m", "property": "dilute substitutional solute", "of": {"solute": "Sr", "on_the_site_of": "Mo"}, "method": {"name": "r²SCAN supercell, relaxed in a fixed cell and corrected for its strain", "program": "dft", "known_error": "In pure non-magnetic metals, plain r²SCAN missed 22 measured heats of solution by 0.13 eV on average and up to 0.5, 32 changes of volume by 0.6 Å³ and up to 3.8, with transition metals' the worst, and 18 bindings with a vacancy by 0.07 eV and up to 0.2, and all three heats at saturation were 0.3 to 0.7 eV too high; no compound was checked."}, "notes": ["One atom of Sr took the place of one of Mo in a supercell of 72 atoms that repeats every 9.5 Å, and the atoms were relaxed in the fixed cell."], "structure": {"cell": {"a": 5.214, "c": 4.756}, "sites": [["Mo", "6k", 0.3333, 0, 0.2485], ["C", "1a", 0, 0, 0], ["C", "2d", "1/3", "2/3", 0.5]], "relaxed_in": "r²SCAN", "starting_structure": "a calculated one from the Open Quantum Materials Database"}, "values": {"replaces": "Mo", "heat_of_solution_from_its_element_eV": 3.56, "chemical_potential_of_the_replaced_atom_for_that_heat_from_its_element_eV": -0.02, "heat_of_solution_at_saturation_eV": 3.56, "change_of_volume_Å3_per_solute_atom": 12.1}, "ground_state": {"method": "r²SCAN", "program": "dft", "energy_above_hull_meV_per_atom": 19, "magnetic_order": "none"}, "notes_on_the_results": {"notes": ["Its heat of solution on Mo is 3.56 eV, counted from fcc Sr (space group Fm-3m, ferromagnetic in r²SCAN, unlike the real metal; the moments lower that metal by about 8 meV per Sr atom). That is for the growth of the host that favours the solute most, with a chemical potential, counted from the element at 0 K, of −0.02 eV for Mo, in equilibrium with solid MoC from the Materials Project. None of the compounds of Sr that were calculated would form first in that growth, so the heat at saturation is the same. The higher the heat at saturation, the less dissolves there. The other elements' sites weren't calculated, and may be cheaper.", "Relaxing moves the nearest atoms: 3 C by 0.22 Å outwards on average. The Sr ends 0.14 Å off the site, and as nearest neighbours has 3 C at 2.33 to 2.36 Å. By the cell's stress and the host's bulk modulus, each atom of Sr would swell the crystal by 12.1 Å³, or 97% of a mean atom's volume. For the fixed cell's strain, 0.10 eV has been taken off its energy there. For a large misfit, larger cells changed the heats by up to 0.2 eV in our three tests, and may change them by more. This state has no moments, and no run started with one on the solute.", "No site between the atoms was calculated. The cell was relaxed again after the Sr had been pushed 0.3 Å off its place, so that no symmetry could hold it. That gained no more than 0.02 eV. A lower form may still have been missed. Zero-point motion and the entropy of vibrations are left out.", "The remaining notes are on the crystal's structure and ground state.", "The crystal lies 19 meV per atom above another structure of this formula, one from the Materials Project in space group Pbcn."]}, "run_times": {"this_property": ["Choice of a supercell: 2 s on 16 vCPUs (AMD EPYC).", "r²SCAN single point, 2 runs (9 atoms, 1,536 k-points): 3 s each on one H100 GPU.", "r²SCAN single point, 3 runs: from 9 s (9 atoms, 1,536 k-points) to 5.5 min (72 atoms, 192 k-points) on 16 vCPUs, summing to 7.5 min.", "r²SCAN relaxation in a fixed cell, 3 runs (72 atoms, 3×3×3 k-mesh): from 1.7 min (5 steps) to 2.2 min (6 steps) on 16 vCPUs (AMD EPYC), summing to 6.0 min.", "Together these used 3.6 vCPU-hours and 5 s of an H100.", "Its runs, timed or not, include those on the perfect crystal, but not any shared ones behind its elements' energies and its competing phases."]}}